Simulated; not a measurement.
{"property": "cleavage", "host": "IrAl3", "host_structure": "Na3As-type", "plane": "(0 1 -1 2)", "series": ["The cleavage of Na3As-type IrAl3", "The cleavage of Na3As-type crystals on (0 1 -1 2)"], "definition": "The work of separation is the energy to part the crystal at a cut, per unit area, and so is the sum of the two new faces' energies. The rigid one moves the two sides apart with no atom relaxed, and the traction is its slope with the opening. The cut is the one with the lowest relaxed work that was found in the plane's own cell, and the lowest work also counts any wider cell that was searched. Griffith's toughness is the stress intensity at which a sharp mode-I crack on this plane releases the lowest work, by anisotropic elasticity in plane strain. It is given as a range over the directions of the crack's front. It leaves out lattice trapping and plastic flow, so a ductile metal's real toughness is far higher. The z axis is the plane's normal, so a slab's upper face is (0 1 -1 2).", "method": "r²SCAN in VASP 6.6.1 (a patched build), on 48 atoms that are 16.0 Å thick, in a cell of 4.27 × 10.70 Å, with about 12.5 Å of vacuum once they're apart. The learned potential PET-MAD ranked 21 cuts of the plane's own cell, and searched the lowest for other forms, in 158 relaxations from shakes and bursts of heat. No wider cell was searched. r²SCAN then relaxed the starts that are listed, and every value and structure here is DFT's. No atom was added or removed, and a reconstruction of a longer period would be missed. Proposed forms in which a layer peels off were left out, since in a metastable crystal they begin another phase. So were clean faces on which the search's heat or hard shakes had put an atom on another element's site, or sunk one metal below another, which takes diffusion. The slab's middle, with 12 of its atoms, was held as in the crystal. The rest was relaxed on 12 k-points, and the energy is on 32 k-points, with Methfessel–Paxton smearing of 0.2 eV and, where its faces differ, a dipole correction. A relaxation had that only if the slab has a gap and its two vacuum levels differ by over 1 eV. The closed cell has the same points in the plane, and its cut was opened by lengthening its third vector, with fewer points along that as it opens, which can move the curve's tail by up to 3% of the work. All values are from plane waves to 600 eV and the PAW datasets Ir_sv_GW and Al. Stresses were corrected for the basis's Pulay stress. Moments, parallel on each face, were tried on any d elements among the atoms that lose bonds. A magnetic state is given if it's over 4 meV lower, so where moments are just setting in, a traction can be too high by a few per cent of the peak. PBEsol, RPBE and r²SCAN+rVV10 repeated the key energies, and the traction at r²SCAN's peak, as single points on its structures, strained to their own lattices, but for r²SCAN+rVV10, which is on r²SCAN's. The other functionals had the starting moments of r²SCAN's magnetic states, and tried no others. Bader's charges are from critic2. Neighbours are listed out to 3.06 Å, or to 1.22 times the nearest one's distance if that is more, and gaps are those on the k-mesh. There is no spin–orbit coupling, zero-point motion or temperature.", "known_errors": "The main method missed its check against published measurements, most of them taken from abstracts or at second hand: Griffith's toughness was off by 64% (1.3 MPa√m) at the median of 12 measured planes of metallic crystals, and too low in 9, as plastic flow adds to the real one, and the order was right in 60% of the pairs whose measurements differ by over 30%. The plane of lowest toughness was one that is seen to cleave most readily in 36 of 47 crystals. In a sample of planes, a finer k-mesh or a thicker slab moved the work by under 1%, but by 3% where a face reconstructs deeply. Single points in a second code, our DFT code, on the same structures gave most works within 2%, and all within about 4%. With dispersion a slab still attracts its images: twice the vacuum raised such functionals' works by up to 0.013 J/m², which is 3% of a layered crystal's. A harder search of the wider cells was then added wherever a wider form competes, except in metallic elements, but such a plane may have a still lower one. The traction is that of the cut of the lowest rigid work, and on the learned potential another cut's peak is over 10% lower in 4% of planes.", "doubts": ["Some of these results are doubtful; see the notes after them."], "rigid_work_of_separation_J_per_m2": {"r2SCAN": 3.61, "PBEsol": 3.65, "RPBE": 2.98, "r2SCAN+rVV10": 4.02}, "relaxed_work_of_separation_J_per_m2": {"r2SCAN": 2.89, "PBEsol": 3.0, "RPBE": 2.36, "r2SCAN+rVV10": 3.31}, "agreement_on_the_lowest_work": "The methods span 0.95 J/m², or 33% of their mean size.", "peak_traction_GPa": {"r2SCAN": 26.2, "PBEsol": 24.9, "RPBE": 22.1, "r2SCAN+rVV10": 26.9}, "agreement_on_the_traction": "The methods span 4.8 GPa, or 19% of their mean size.", "opening_at_the_peak_r2SCAN_ang": 0.6, "Griffith_toughness_r2SCAN_MPa_sqrt_m": [0.67, 0.82], "stiffness_along_the_normal_r2SCAN_GPa": 242, "cut": {"bonds_broken_in_the_cell": "2 Ir–Al of 2.46 Å, 2 Ir–Al of 2.55 Å, 2 Al–Al of 2.63 Å, 2 Al–Al of 2.76 Å, 6 Ir–Al of 2.79 Å, 6 Al–Al of 2.79 Å", "outermost_atoms": "1 Ir + 1 Al on both faces", "gap_between_its_atomic_planes_ang": 0.89, "bonds_broken_per_nm2": 43.8, "rigid_work_per_broken_bond_r2SCAN_eV": 0.51}, "perfect_crystal_r2SCAN": {"space_group": "P6_3/mmc (194)", "conventional_cell_to_which_the_indices_refer": {"a_ang": 4.267, "c_ang": 7.737, "gamma": 120.0}, "atoms": [{"element": "Ir", "neighbours_ang": "3 Al at 2.464, 2 Al at 2.552, 6 Al at 2.793", "bader_charge_e": -5.7}, {"element": "Al", "neighbours_ang": "1 Ir at 2.552, 1 Al at 2.633, 3 Al at 2.756, 3 Ir at 2.793, 3 Al at 2.793", "bader_charge_e": 1.89}, {"element": "Al", "neighbours_ang": "3 Ir at 2.464, 6 Al at 2.793", "bader_charge_e": 1.93}]}, "rigid_opening_r2SCAN": {"columns": ["opening_ang", "energy_J_per_m2", "traction_GPa", "largest_moment_muB"], "rows": ["0 | 0.0 | 0.07 | –", "0.15 | 0.107 | 13.2 | –", "0.3 | 0.369 | 20.9 | –", "0.45 | 0.716 | 24.9 | –", "0.6 | 1.1 | 26.2 | –", "0.8 | 1.615 | 24.8 | –", "1.05 | 2.171 | 19.3 | –", "1.4 | 2.716 | 12.2 | –", "1.9 | 3.152 | 5.92 | 0.04", "2.6 | 3.416 | 2.32 | 0.05", "3.6 | 3.547 | 0.8 | 0.06", "apart | 3.606 | – | 0.07"]}, "starts_on_the_coarser_mesh_r2SCAN": [{"start": "the rigid cut", "work_J_per_m2": 2.89, "ended": "as the one given"}, {"start": "the rigid cut", "cut": {"bonds_broken_in_the_cell": "2 Ir–Al of 2.46 Å, 2 Ir–Al of 2.55 Å, 2 Al–Al of 2.63 Å, 4 Al–Al of 2.76 Å, 6 Al–Al of 2.79 Å, 6 Ir–Al of 2.79 Å", "outermost_atoms": "2 Al on both faces", "shape": "it shares one atomic plane's atoms between the sides"}, "work_J_per_m2": 3.21}, {"start": "the rigid cut", "cut": {"bonds_broken_in_the_cell": "2 Ir–Al of 2.46 Å, 2 Ir–Al of 2.55 Å, 2 Al–Al of 2.63 Å, 2 Al–Al of 2.76 Å, 8 Ir–Al of 2.79 Å, 10 Al–Al of 2.79 Å", "outermost_atoms": "1 Al on the upper face and 3 Al on the lower", "shape": "the sides interlock by 0.89 Å"}, "work_J_per_m2": 3.28}, {"start": "the potential's lowest", "cut": {"bonds_broken_in_the_cell": "2 Ir–Al of 2.46 Å, 2 Ir–Al of 2.55 Å, 2 Al–Al of 2.63 Å, 4 Al–Al of 2.76 Å, 6 Al–Al of 2.79 Å, 6 Ir–Al of 2.79 Å", "outermost_atoms": "2 Al on both faces", "shape": "it shares one atomic plane's atoms between the sides"}, "work_J_per_m2": 3.26}, {"start": "a shake of the best", "work_J_per_m2": 2.89}], "relaxed_slab_r2SCAN": {"work_function_eV": 4.25, "outermost_atoms_of_either_face": [{"element": "Al", "depth_ang": 0.0, "moved_outwards_ang": -0.14, "moved_sideways_ang": 0.4, "neighbours_ang": "2 Ir at 2.615, 3 Al at 2.655, 1 Ir at 2.749", "bader_charge_e": 1.51}, {"element": "Ir", "depth_ang": 0.14, "moved_outwards_ang": -0.3, "moved_sideways_ang": 0.1, "neighbours_ang": "2 Al at 2.426, 2 Al at 2.442, 2 Al at 2.615, 1 Al at 2.739", "bader_charge_e": -4.16}, {"element": "Al", "depth_ang": 0.5, "moved_outwards_ang": 0.24, "moved_sideways_ang": 0.35, "neighbours_ang": "2 Ir at 2.426, 1 Ir at 2.545, 1 Al at 2.650, 2 Al at 2.676, 2 Al at 2.946", "bader_charge_e": 1.81}, {"element": "Al", "depth_ang": 0.52, "moved_outwards_ang": 0.2, "moved_sideways_ang": 0.16, "neighbours_ang": "2 Al at 2.676, 2 Al at 2.710, 1 Ir at 2.739, 1 Al at 2.826, 1 Al at 2.916, 2 Ir at 3.009", "bader_charge_e": 0.86}, {"element": "Al", "depth_ang": 0.72, "moved_outwards_ang": 0.01, "moved_sideways_ang": 0.08, "neighbours_ang": "2 Ir at 2.496, 2 Al at 2.700, 1 Al at 2.761, 1 Al at 2.840", "bader_charge_e": 1.34}], "structure": {"cell_ang": [[4.267, 0.0, 0.0], [0.0, 10.7, 0.0], [0.0, 0.0, 27.6]], "atoms_ang": ["Ir 0.000 -0.405 6.548", "Al -2.134 1.099 6.404", "Al 0.000 -3.118 6.926", "Al 2.134 -1.503 6.905", "Al 0.000 4.280 7.127", "Al -2.134 5.933 7.197", "Al 0.000 1.628 7.899", "Ir -2.134 3.331 8.009", "Ir 2.134 -2.893 9.036", "Al 0.000 -1.089 8.893", "Al 2.134 -5.548 9.799", "Al 4.267 -3.762 9.770", "Al 2.134 1.606 9.752", "Al 0.000 3.407 9.829", "Al 2.134 -0.999 10.662", "Ir 0.000 0.801 10.726", "Ir 4.267 -5.426 11.603", "Al 2.134 -3.609 11.600", "Al 4.267 -8.063 12.467", "Al 6.401 -6.260 12.485", "Al 4.267 -0.910 12.485", "Al 2.134 0.893 12.504", "Al 4.267 -3.563 13.357", "Ir 2.134 -1.761 13.376", "Ir 6.401 -7.962 14.267", "Al 4.267 -6.159 14.285", "Al 6.401 -10.615 15.139", "Al 8.535 -8.813 15.158", "Al 6.401 -3.462 15.158", "Al 4.267 -1.659 15.176", "Al 6.401 -6.113 16.043", "Ir 4.267 -4.296 16.040", "Ir 8.535 -10.523 16.917", "Al 6.401 -8.723 16.981", "Al 8.535 -13.129 17.814", "Al 10.668 -11.328 17.891", "Al 8.535 -5.960 17.873", "Al 6.401 -4.174 17.844", "Al 8.535 -8.633 18.750", "Ir 6.401 -6.829 18.607", "Ir 10.668 -13.053 19.634", "Al 8.535 -11.350 19.744", "Al 10.668 -15.655 20.446", "Al 12.802 -14.002 20.516", "Al 10.668 -8.219 20.738", "Al 8.535 -6.604 20.717", "Al 10.668 -10.821 21.238", "Ir 8.535 -9.317 21.095"]}}, "notes_on_the_results": {"doubts": ["From either of two starts, a single point for PBEsol's value kept under half the moments of the state that it repeats, so it may be another magnetic state's.", "From either of two starts, a single point for RPBE's value kept under half the moments of the state that it repeats, so it may be another magnetic state's."]}, "run_times": ["r²SCAN relaxation of the crystal, in VASP (8 atoms): 430 s on 32 vCPUs (AMD EPYC).", "a search of cuts and their faces on the learned potential PET-MAD (48 atoms): 569 s on 16 vCPUs (AMD EPYC).", "r²SCAN relaxation of a slab, in VASP, 5 runs (48 atoms): 1,618 to 6,162 s each on 32 vCPUs (AMD EPYC, Intel Xeon).", "r²SCAN trial of moments, in VASP (48 atoms): 2,205 s on 32 vCPUs (AMD EPYC).", "r²SCAN relaxation of a slab, from a shake, in VASP (48 atoms): 2,065 s on 32 vCPUs (AMD EPYC).", "r²SCAN single point of a slab, in VASP, 5 runs (48 atoms): 519 to 3,155 s each on 32 vCPUs (AMD EPYC, Intel Xeon).", "r²SCAN single point of the closed cell, in VASP (48 atoms): 917 s on 32 vCPUs (AMD EPYC).", "r²SCAN single point of a partly opened cut, in VASP, 10 runs (48 atoms): 751 to 5,694 s each on 32 vCPUs (AMD EPYC, Intel Xeon).", "PBEsol relaxation of the crystal, in VASP (8 atoms): 64 s on 32 vCPUs (AMD EPYC).", "PBEsol single point of the closed cell, in VASP (48 atoms): 366 s on 32 vCPUs (Intel Xeon).", "PBEsol single point of a slab, in VASP, 3 runs (48 atoms): 634 to 2,016 s each on 32 vCPUs (AMD EPYC, Intel Xeon).", "PBEsol single point of a partly opened cut, in VASP (48 atoms): 400 s on 32 vCPUs (AMD EPYC).", "RPBE relaxation of the crystal, in VASP (8 atoms): 75 s on 32 vCPUs (AMD EPYC).", "RPBE single point of the closed cell, in VASP (48 atoms): 383 s on 32 vCPUs (AMD EPYC).", "RPBE single point of a slab, in VASP, 3 runs (48 atoms): 750 to 2,278 s each on 32 vCPUs (AMD EPYC, Intel Xeon).", "RPBE single point of a partly opened cut, in VASP (48 atoms): 474 s on 32 vCPUs (AMD EPYC).", "r²SCAN+rVV10 single point of the closed cell, in VASP (48 atoms): 592 s on 32 vCPUs (AMD EPYC).", "r²SCAN+rVV10 single point of a slab, in VASP, 2 runs (48 atoms): 841 to 2,763 s each on 32 vCPUs (AMD EPYC).", "r²SCAN+rVV10 single point of a partly opened cut, in VASP (48 atoms): 1,147 s on 32 vCPUs (Intel Xeon).", "r²SCAN phonons and stiffness of the unstrained crystal, in VASP (32 atoms): 3,572 s on 32 vCPUs (AMD EPYC)."]}